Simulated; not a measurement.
{"formula": "CdCr2Se4", "space_group": "Fd-3m", "property": "the electronic and static permittivities, Born charges and optical vibrations at Γ", "method": {"name": "the dielectric response, starting from the crystal as relaxed in HSE06", "program": "our DFT code", "run_in": "HSE06", "as_run": ["Our DFT code calculated the response to a field and the vibrations at Γ by perturbation theory in HSE06, for the relaxed crystal, in its magnetic order. The force constants come from a coarser k-mesh than usual, on which soft polar vibrations come out too soft."], "by_quantity": ["birefringence: HSE06, of the electrons alone, at long wavelengths; in size", "refractive index: HSE06, of the electrons alone, at long wavelengths"], "in_general": "Perturbation theory gives the electronic permittivity and, except in most magnets, the Born charges. Where it can't take the ground state's functional, another stands in. Harmonic vibrations give the ions' part. Against measurements, r²SCAN's electronic permittivity was typically 5% off (HSE06's 2%), at worst 31% high or 66% low, and the top frequency 3%. Across 120 crystals, r²SCAN's static permittivity was typically 4% off below 20, and 21% above. Our DFT code gives the electrons' response and force constants. A repeat uses VASP. Our own scripts take slopes where runs give only forces or Berry phases, impose symmetry and sum rules, find the modes, and apply Gonze and Lee's formulas."}, "notes": ["Our DFT code calculated the response to a field and the vibrations at Γ by perturbation theory in HSE06, for the relaxed crystal, in its magnetic order. The force constants come from a coarser k-mesh than usual, on which soft polar vibrations come out too soft."], "structure": {"origin_choice": 2, "cell": {"a": 10.81}, "sites": [["Cd", "8a", 0.125, 0.125, 0.125], ["Cr", "16d", 0.5, 0.5, 0.5], ["Se", "32e", 0.2649, 0.2649, 0.2649]], "relaxed_in": "HSE06", "starting_structure": "a measured one from the Crystallography Open Database"}, "values": {"electronic_permittivity": 8.77, "static_permittivity": 11.2, "refractive_index": 2.961, "birefringence": 0, "lowest_optical_vibration_at_Γ_in_cm⁻¹": 81, "highest_vibration_at_Γ_without_the_longitudinal_shift_in_cm⁻¹": 296, "highest_vibration_at_Γ_with_the_longitudinal_shift_in_cm⁻¹": 296}, "notes_on_the_results": {"notes": ["Electronic permittivity ε∞, with the ions held: 8.77. Well below the gap and above the vibrations, the mean gives a refractive index of 2.961.", "Born charges in e, as means over directions: Cd +2.33, Cr +1.98 (principal values +1.18, +1.18 and +3.57), Se −1.57.", "Static permittivity, with the ions free and the cell held: 11.2. Of the 2.39 that the ions add to the mean, 1.33 comes from the vibration at 266 cm⁻¹ (kinetic energy 77% Cr and 23% Se), 0.68 from that at 81 cm⁻¹ (50% Cd, 38% Se and 12% Cr) and 0.28 from that at 184 cm⁻¹ (56% Se, 29% Cd and 15% Cr). The polar vibrations' mean frequency, weighted by what each adds and taken over inverse squares, is 135 cm⁻¹.", "Optical vibrations at Γ, without the longitudinal shift, in cm⁻¹: 81* (×3), 85 (×3), 90 (×3), 141 (×3), 146 (×2), 153 (×2), 166 (×3), 184* (×3), 212 (×3), 212, 231, 235 (×2), 246 (×3), 266* (×3), 292* (×3), 296. Those marked * are infrared-active. The lowest one's kinetic energy is 50% Cd, 38% Se and 12% Cr, and the highest one's 92% Cr. With the field that a long polar wave brings, the highest frequency in any direction is 296 cm⁻¹, and that vibration's kinetic energy is 69% Cr and 30% Se."]}, "run_times": {"this_calculation": ["Our DFT code, HSE06 DFPT Γ-point phonons with their ground state (14 atoms, 16 k-points, spin-polarised): 7.7 min on 32 vCPUs (Intel Xeon).", "Our DFT code, HSE06 single point (14 atoms, 3×3×3 k-mesh, spin-polarised): 1.7 min on 16 vCPUs (AMD EPYC).", "Our DFT code, HSE06 DFPT permittivity and Born charges with their ground state (14 atoms, 3×3×3 k-mesh, 6×6×6 k-mesh for the field's response in a reduced basis, 2×2×2 k-mesh for the exact exchange in that response, spin-polarised): 26 min on 32 vCPUs (Intel Xeon).", "Together these used 18 vCPU-hours."]}}